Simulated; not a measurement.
{"formula": "CrFe5Pt6", "space_group": "Cmmm", "property": "Bader charges", "method": {"name": "r²SCAN, with Bader's analysis of the density", "program": "our DFT code", "known_error": "In our tests on over 100 crystals, our DFT code's and VASP's mean charges of an element differed by 0.01 e in the median, and by about 0.3 e at most, in perchlorates, where our DFT code's match a calculation with all the electrons."}, "notes": ["A Bader charge is not an oxidation state: in a salt it's usually smaller, and in an alloy it also counts how the atoms share the space.", "Our own script averages the atoms' charges, and gives any maximum of the density on a bond between two like atoms of a non-metal or metalloid to those atoms.", "Electrons between the atoms, as in an electride, count as an atom's unless the density has a maximum there.", "The values leave out spin–orbit coupling.", "The remaining notes are on the crystal's structure and ground state.", "r²SCAN puts the magnetic metals Cr, Fe and Co too low in energy beside many of their compounds, so one that has been made can seem unstable, most of all where that element is among its competing phases.", "r²SCAN can give a metal moments that are too large, or that the real one lacks, and can choose the wrong order."], "structure": {"cell": {"a": 3.856, "b": 11.605, "c": 7.503}, "sites": [["Cr", "2a", 0, 0, 0], ["Fe", "2d", 0, 0, 0.5], ["Fe", "4i", 0, 0.3321, 0], ["Fe", "4j", 0, 0.3308, 0.5], ["Pt", "4l", 0, 0.5, 0.2518], ["Pt", "8n", 0, 0.1666, 0.2491]], "relaxed_in": "r²SCAN", "starting_structure": "a calculated one from the Alexandria database"}, "values": {"mean_charges_e": {"Cr": 1.05, "Fe": 0.75, "Pt": -0.8}, "mean_basin_volumes_Å3": {"Cr": 9.8, "Fe": 10.2, "Pt": 17.9}}, "ground_state": {"method": "r²SCAN", "program": "our DFT code", "energy_above_hull_meV_per_atom": 8, "magnetic_order": "ferrimagnetic"}, "run_times": {"this_property": ["Our DFT code, r²SCAN single point with Bader charges (12 atoms, 540 k-points, spin-polarised): 49 s on 16 vCPUs (AMD EPYC)."]}}